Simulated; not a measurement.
{"formula": "FeSn2(BO3)2", "space_group": "C2/m", "property": "lattice thermal conductivity", "of": {"temperature_K": 300}, "method": {"name": "the phonons' Boltzmann equation with three-phonon, four-phonon and isotope scattering but none by spins, and wave-like tunnelling between branches, on forces from r²SCAN+U+rVV10", "program": "The DFT code, phono3py 4.13 and FourPhonon 1.3, with our own scripts for the force constants", "known_error": "In our test of r²SCAN+rVV10 near 300 K on 14 crystals of layers or chains, and none of molecules, it was typically a factor of 1.4 from the measured value, and mostly too high. None of those was a metal or a magnet, or held hydrogen."}, "notes": ["The crystal is taken as perfectly ordered, and any mixing of its elements on one kind of site, as in a solid solution, would usually lower the conductivity, and greatly if their masses differ widely.", "The conductivity is a mean over directions, for the perfect lattice as it is at 0 K, whether or not that survives to this temperature.", "The force constants were fitted to the forces in 64 randomly displaced supercells, with Born charges found by perturbation theory with PBEsol+U, on the crystal as relaxed in that, with a U of 3.5 eV on Fe.", "Across weak bonds the value is the least sure: in three layered crystals, other random supercells moved it by 11 to 24%, and the ratio of the best direction to the worst by up to 37%.", "The strongest bonds set the cubic forces' share, which says little of a loosely held atom.", "The carriers' medians are weighted by the heat that each mode carries, and that of the free path needn't be the product of the other two. These medians follow whichever modes still carry the heat, so more scattering can raise them.", "The carriers' speed along a direction is only its part that way, and the figures that name no direction are of the mean.", "Branches are counted from the lowest at each wavevector.", "The phonons' mesh has 882 wavevectors, and a listed mode's share of the heat is that of all its equivalent wavevectors together. The modes nearest Γ also stand for the longer waves that the mesh misses, so their shares, and those of the lowest frequencies, depend on the mesh.", "Tunnelling between branches is in the conductivity, and is left out of the shares of the heat and of the medians.", "An element's sites are numbered in the order in which the structure lists them.", "The heat capacity and the diffusivity too are the vibrations' alone.", "Wavevectors q are in the reciprocal axes of the conventional cell.", "The values leave out spin–orbit coupling.", "The remaining notes are on the crystal's structure and ground state.", "In our tests on oxides, the gap in r²SCAN with a U missed measured ones by 0.5 eV on average, and was about as often too wide as too narrow.", "r²SCAN+U+rVV10 can choose the wrong magnetic order, or give one to a crystal that really has none."], "caution": "Some of these results are doubtful; see the notes after them.", "structure": {"cell": {"a": 8.021, "b": 5.64, "c": 6.283, "beta": 96.93}, "sites": [["Fe", "2a", 0, 0, 0], ["Sn", "4i", 0.2901, 0, 0.6714], ["B", "4i", 0.3982, 0, 0.1517], ["O", "4i", 0.2568, 0, 0.0064], ["O", "8j", -0.0192, 0.2938, 0.2241]], "relaxed_in": "r²SCAN+U+rVV10 (U = 2.5 eV on Fe)", "starting_structure": "a calculated one from the Open Quantum Materials Database"}, "values": {"conductivity_W_per_m_K": 2.5, "conductivity_by_axis_W_per_m_K": {"a": 2.9, "b": 3.0, "c": 1.5}, "principal_conductivities_W_per_m_K": [1.5, 2.9, 3.0], "isotopically_pure_conductivity_W_per_m_K": 2.5, "conductivity_in_100_nm_grains_W_per_m_K": 2.0, "conductivity_by_axis_within_one_100_nm_grain_W_per_m_K": {"a": 2.5, "b": 2.5, "c": 1.1}, "frequency_below_which_heat_is_carried_in_100_nm_grains_cm-1": {"50%": 51, "90%": 197}, "percent_of_heat_by_the_lowest_three_branches_in_100_nm_grains": 70, "lattice_thermal_diffusivity_mm2_per_s": 1.1, "isochoric_heat_capacity_MJ_per_m3_K": 2.23, "heat_carriers": {"median_free_path_nm": 15, "median_speed_km_per_s": 2.0, "median_lifetime_ps": 7.4, "percent_of_heat_capacity_that_carries_half_the_heat": 1.8}, "heat_carriers_along_the_best_direction": {"median_speed_km_per_s": 1.8, "median_lifetime_ps": 6.6, "percent_of_heat_capacity_that_carries_half_the_heat": 0.95}, "heat_carriers_along_the_worst_direction": {"median_speed_km_per_s": 1.3, "median_lifetime_ps": 13, "percent_of_heat_capacity_that_carries_half_the_heat": 0.38}, "frequency_below_which_heat_is_carried_cm-1": {"50%": 46, "90%": 182}, "percent_of_heat_by_frequency_cm-1": {"0 to 25": 20, "25 to 50": 36, "50 to 75": 21, "75 to 100": 6, "100 to 125": 0, "125 to 150": 3, "150 to 175": 3, "175 to 200": 4, "200 to 225": 2, "225 to 250": 2, "over 250": 4}, "percent_of_heat_by_branch": {"1": 23, "2": 27, "3": 25, "4": 4, "5": 3, "6": 2, "7 to 33": 16}, "modes_that_carry_the_most_heat": [{"branch": 3, "at": "q = (1/7, 1/9, 0)", "equivalent_wavevectors": 4, "frequency_cm-1": 37, "speed_km_per_s": 4.2, "lifetime_ps": 14, "percent_of_heat": 2.2}, {"branch": 2, "at": "q = (0, 0, 1/7)", "equivalent_wavevectors": 2, "frequency_cm-1": 15, "speed_km_per_s": 2.3, "lifetime_ps": 60, "percent_of_heat": 2.1}, {"branch": 3, "at": "q = (0, 1/9, 1/7)", "equivalent_wavevectors": 4, "frequency_cm-1": 34, "speed_km_per_s": 3.8, "lifetime_ps": 13, "percent_of_heat": 2.0}, {"branch": 3, "at": "q = (0, 1/9, 0)", "equivalent_wavevectors": 2, "frequency_cm-1": 30, "speed_km_per_s": 4.4, "lifetime_ps": 18, "percent_of_heat": 1.8}, {"branch": 2, "at": "q = (0, 1/9, 0)", "equivalent_wavevectors": 2, "frequency_cm-1": 16, "speed_km_per_s": 2.4, "lifetime_ps": 59, "percent_of_heat": 1.8}, {"branch": 3, "at": "q = (0, 0, 1/7)", "equivalent_wavevectors": 2, "frequency_cm-1": 22, "speed_km_per_s": 2.7, "lifetime_ps": 36, "percent_of_heat": 1.8}, {"branch": 1, "at": "q = (0, 0, 1/7)", "equivalent_wavevectors": 2, "frequency_cm-1": 12, "speed_km_per_s": 1.9, "lifetime_ps": 63, "percent_of_heat": 1.6}, {"branch": 1, "at": "q = (0, 1/9, 1/7)", "equivalent_wavevectors": 4, "frequency_cm-1": 19, "speed_km_per_s": 2.4, "lifetime_ps": 26, "percent_of_heat": 1.6}], "heat_capacity_weighted_anharmonic_linewidth_percent_of_frequency": 3.5, "cubic_forces_at_classical_thermal_displacements_percent_of_harmonic": 14, "four_phonon_percent_of_heat_carrying_phonons_scattering": 10, "tunnelling_percent_of_conductivity": 10}, "ground_state": {"method": "r²SCAN+U+rVV10", "program": "dft", "energy_above_hull_meV_per_atom": 152, "magnetic_order": "antiferromagnetic"}, "notes_on_the_results": {"notes": ["Those differ slightly, which adds to the error of any difference between the runs, and can by itself fail a check.", "The direction of the lowest principal value lies 2° from the normal to a and b.", "The forces are those of the antiferromagnetic state that was calculated, at 0 K. Its spins or orbitals then have less symmetry than the crystal, so the fit averages the force constants over their domains, and misses the harmonic forces by 1.7%. Heat that the spins carry is left out, and so is their scattering of phonons. That scattering would lower the lattice's part, above all where the spins are disordered. In our test at 300 K, MnF₂, MnO and MnTe, and NiO and Fe₂O₃ with a U, came out at 0.7 to 1.4 times their measured conductivities, but Cr₂O₃ at 3.4 times.", "The conductivity would be 11% higher without four-phonon scattering, and 2% lower in the relaxation-time approximation.", "Our own correction for the longest sound waves, which phono3py's mesh samples poorly, gives 10% of the conductivity.", "The grains' walls are taken to scatter every phonon. The conductivity in grains includes 0.25 W/(m K) of tunnelling, which was calculated again with the walls' scattering added to the modes' widths. The values by axis within one grain include tunnelling.", "Tunnelling isn't calculated again for the mean values without four-phonon scattering and with one isotope of each element, but is held at 0.25 W/(m K).", "By the fitted force constants, the lowest optical mode at Γ is 77 cm⁻¹, with 90% of its kinetic energy on Sn; and the lowest mode of the waves that double the cell, at q = (0, 0, 1/2), is 38 cm⁻¹, moving the atoms mostly along a, with 58% of its kinetic energy on Sn, 23% on O (15% on O2) and 14% on Fe. Under 40 cm⁻¹ the fit can be off by tens of cm⁻¹, and can hide a weak instability. A mode can be low because its atoms are heavy, so these shares needn't show which atom is held most loosely.", "A separate calculation of its harmonic spectrum, by frozen waves, found no imaginary mode at its own wavevectors.", "The remaining notes are on the crystal's structure and ground state.", "The crystal's relaxation moved far from the starting structure."]}, "run_times": {"this_property": ["Drawing of randomly displaced supercells: 2 s on 4 vCPUs (AMD EPYC).", "r²SCAN+U+rVV10 single point, 59 runs (spin-polarised): from 44 s (66 atoms, 2×2×2 k-mesh) to 8.4 min (110 atoms, 2×2×2 k-mesh) on 16 vCPUs (AMD EPYC), summing to 3.0 h.", "r²SCAN+U+rVV10 single point, with its SCF unconverged, 9 runs (spin-polarised): from 16 min (110 atoms, 4 k-points) to 31 min (110 atoms, 2×2×2 k-mesh) on 16 vCPUs (AMD EPYC), summing to 3.4 h.", "r²SCAN+U+rVV10 single point, 9 runs (spin-polarised): from 16 min (88 atoms, 2×2×2 k-mesh) to 55 min (110 atoms, 2×2×2 k-mesh) on 32 vCPUs, summing to 4.9 h.", "PBEsol+U single point, 4 runs (22 atoms, spin-polarised): from 10 s (24 k-points, light settings) to 30 s (40 k-points) on 4 vCPUs (AMD EPYC), summing to 69 s.", "PBEsol+U search for the lowest filling of the orbitals, 2 runs (22 atoms, 12 k-points, spin-polarised, light settings): 13 to 47 s each on 4 vCPUs (AMD EPYC).", "PBEsol+U relaxation, 2 runs (22 atoms, spin-polarised): 24 s (140 k-points, 2 steps) and 51 s (40 k-points, 13 steps) on 16 vCPUs (AMD EPYC).", "PBEsol+U single point with band energies, 2 runs (22 atoms, 140 k-points, spin-polarised): 26 s (bands at 52 k-points) and 27 s (bands at 155 k-points) on 16 vCPUs (AMD EPYC).", "PBEsol+U DFPT permittivity and Born charges with their ground state (22 atoms, 60 k-points, further k-points of its own for the field's response, spin-polarised): 2.4 min on 16 vCPUs (AMD EPYC).", "phono3py and FourPhonon, phonon Boltzmann transport with three-phonon scattering and randomly sampled four-phonon processes, after a fit of force constants to given forces (11 atoms, 882 three-phonon q-points): 5.7 min on 16 vCPUs (Intel Xeon).", "Together these used 260 vCPU-hours."]}}